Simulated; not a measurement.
{"formula": "HgIn5Br6", "space_group": "C2/m", "property": "relaxed structure and formation energy", "method": {"name": "r²SCAN+rVV10", "program": "our DFT code"}, "notes": ["A learned potential took the relaxation's first steps, and DFT finished it. No distortion of lower symmetry was looked for, except any that an order of spins or orbitals brings, so the crystal may be unstable against one.", "The values with spin–orbit coupling rest on a further run, with no atom moved and the spins started along c. All the others leave it out. In our tests on six compounds, our DFT code and VASP differed by 0.01 eV per atom on average in the coupling's effect on the formation energy.", "The hull is built from a list of measured and predicted phases of these elements, in the same method. Most of those were relaxed by a learned potential and then loosely by DFT, which in a few left the potential's cell as it was.", "A label such as In1 counts that element's sites, in the structure's order.", "Our list of phases has no other structure of this formula, so none was compared.", "Its gap is called direct or indirect in the zone of the magnetic cell, which is twice as large as the crystal's primitive cell and folds its bands.", "r²SCAN+rVV10 can choose the wrong magnetic order, or give one to a crystal that really has none."], "caution": "Some of these results are doubtful; see the notes after them.", "values": {"formation_energy_eV_per_atom": -0.634, "energy_above_hull_meV_per_atom": 93, "cohesive_energy_eV_per_atom": 2.54, "band_gap_eV": 0.23, "gap_is_direct": false, "least_direct_gap_eV": 0.32, "density_g_per_cm3": 5.44, "volume_Å3_per_atom": 31.87, "magnetic_order": "antiferromagnetic", "kind_of_order_is_decided_in_this_method": true, "net_moment_μB_per_formula_unit": 0.0, "formation_energy_with_spin_orbit_eV_per_atom": -0.62, "band_gap_with_spin_orbit_eV": 0.22, "dimensions_of_bonding": 3, "is_polar": false, "nearest_neighbours_Å": {"In–Br": 2.9, "Hg–In": 3.48}, "neighbours": {"Hg": "2 In at 3.48 Å (180° apart)", "In1": "6 Br (4 at 2.90 and 2 at 2.91 Å) [InBr₆ octahedron]", "In2": "6 Br (2 at 3.17, 2 at 3.19 and 2 at 3.35 Å) and 1 Hg at 3.48 Å", "In3": "6 Br (2 at 3.09, 2 at 3.32 and 2 at 3.55 Å) and 1 In at 3.29 Å", "Br1": "5 In (1 at 2.91, 2 at 3.17 and 2 at 3.55 Å)", "Br2": "5 In at 2.90 to 3.35 Å"}, "lowest_mixture_of_other_formulas": [{"formula": "In7Br9", "space_group": "Pa-3", "share_of_atoms": 0.667, "formation_energy_eV_per_atom": -0.812, "structure_is_from": "the Materials Project"}, {"formula": "InBr", "space_group": "Cmcm", "share_of_atoms": 0.25, "formation_energy_eV_per_atom": -0.741, "structure_is_from": "the Materials Project"}, {"formula": "Hg", "share_of_atoms": 0.083}], "energy_above_that_mixture_meV_per_atom": 93}, "structure": {"cell": {"a": 8.8, "b": 11.915, "c": 7.488, "beta": 103.03}, "sites": [["Hg", "2a", 0, 0, 0], ["In", "2d", 0, 0.5, 0.5], ["In", "4g", 0, 0.2917, 0], ["In", "4h", 0, 0.1381, 0.5], ["Br", "4i", 0.3234, 0, 0.7854], ["Br", "8j", 0.2043, 0.3306, 0.7033]], "relaxed_in": "r²SCAN+rVV10", "before_relaxation": {"source": "a calculated one from the Alexandria database", "space_group": "C2/m", "cell": {"a": 8.746, "b": 12.446, "c": 7.951, "beta": 104.45}, "sites": [["Hg", "2a", 0, 0, 0], ["In", "2d", 0, 0.5, 0.5], ["In", "4g", 0, 0.3028, 0], ["In", "4h", 0, 0.141, 0.5], ["Br", "4i", 0.3233, 0, 0.7734], ["Br", "8j", 0.2039, 0.329, 0.7038]]}}, "notes_on_the_results": {"notes": ["Through their 6 Br, In1 and In3 each share edges with 10 In, and corners with 4 In (In–Br–In 155 to 163°). Through its 6 Br, In2 shares edges with 9 In, and corners with 6 In (In–Br–In 155 to 163°). That count leaves out Hg.", "The formation energy is relative to solid Hg, fcc In and solid Br₂.", "Spin–orbit coupling changes the gap by at most a third, and on average narrows the direct gaps by under a third of the least one, so the bands are taken not to be inverted by it.", "In r²SCAN+rVV10, a gap as narrow as this crystal's is often half the real one, or less."], "on_the_method": {"known_error": "On compounds with a large volume per atom in our tests, it missed measured formation enthalpies by 0.06 eV per atom and volumes by 1.7% on average. Its competing phases and elements may have used any of our builds. Put on one zero, their energies agreed within 0.13 meV per atom in nine of ten, but about one magnetic run in fifty ended in another state."}}, "run_times": {"relaxation_and_ground_state": ["The learned potential PET-MAD, first guess at the structure, which DFT may not use (12 atoms): 15 s on 4 vCPUs (Intel Xeon).", "Our DFT code, r²SCAN+rVV10 single point, 2 runs (12 atoms): 11 s (45 k-points, light settings) and 18 s (3×3×3 k-mesh, spin-polarised) on 4 vCPUs (Intel Xeon).", "Our DFT code, r²SCAN+rVV10 single point, 13 runs (spin-polarised, light settings): from 6 s (12 atoms, 60 k-points) to 28 s (24 atoms, 32 k-points) on 16 vCPUs (Intel Xeon), summing to 2.9 min.", "Our DFT code, r²SCAN+rVV10 relaxation, 6 runs (spin-polarised): from 30 s (24 atoms, 75 k-points, 2 steps) to 52 s (12 atoms, 240 k-points, 4 steps) on 16 vCPUs (Intel Xeon), summing to 4.2 min.", "Our DFT code, r²SCAN+rVV10 single point with band energies, 5 runs (24 atoms, spin-polarised): from 20 s (18 k-points, bands at 11 k-points) to 2.0 min (75 k-points, bands at 68 k-points) on 16 vCPUs (Intel Xeon), summing to 5.3 min.", "Our DFT code, r²SCAN+rVV10+SOC single point with band energies, 2 runs (24 atoms, 18 k-points): 60 s (bands at 11 k-points) and 2.8 min (with a search for the band edges over many further k-points) on 16 vCPUs (Intel Xeon).", "Together these used 4.4 vCPU-hours."]}}